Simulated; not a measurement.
{"formula": "C20H26CdN4O12S2", "space_group": "P-1", "property": "orbital make-up of the electronic states", "method": {"name": "r²SCAN+rVV10, with Löwdin's projections of the states", "program": "our DFT code", "known_error": "In our tests on 61 crystals, our DFT code and VASP agreed within 0.05 eV on a centre and 1 point on a share nine times in ten, but another choice of orbitals often changes a share by 10 to 60% of itself, and typically moves a centre by 0.1 eV, or by 0.3 for an early metal's d and 0.7 for a metal's p."}, "notes": ["Our DFT code projects the states on free atoms' orbitals, made orthogonal by Löwdin's method, and our own script averages over energy, so counts and shares are approximate.", "A shell's centre is the mean energy of the middle 80% of its filled states, over all its element's atoms, and its marks are the means around their 10% and 90% points. Its count includes its share of the bonds, so a formally empty shell has one too.", "In our tests against measurement (in arXiv:1505.05245 and arXiv:2007.11150), r²SCAN put the d states of Zn and Cd 1.6 to 3.2 eV too high.", "Energies are from the valence-band top, and states are counted down to −12 eV, or −17 for Cd 4d. A shell may have gaps between its marks, so its centre is a mean and needn't be a level. Weight in a distant band can pull a mark far out, and the centre too.", "The shares of the highest filled and the lowest empty state are means over any states that are degenerate with them. Those within 0.3 eV can differ, since a flatter band nearby can outweigh that state.", "The rest of the states lies in shells that aren't named, such as most elements' outer s, or in no orbital, as between the atoms. Most metals' empty p shells aren't projected on, so their neighbours' counts and shares take in part of that weight.", "The remaining notes are on the crystal's structure and ground state.", "The gap in r²SCAN+rVV10 is typically 20 to 30% too narrow, by our tests."], "caution": "Some of these results are doubtful; see the notes after them.", "structure": {"cell": {"a": 6.811, "b": 9.374, "c": 9.927, "alpha": 74.76, "beta": 89.06, "gamma": 76.21}, "sites": [["N", "2i", 0.0307, 0.7986, 0.2014], ["N", "2i", 0.4133, 0.3735, 0.8534], ["H", "2i", 0.0194, 0.0597, 0.6662], ["H", "2i", 0.0429, 0.257, 0.4566], ["H", "2i", 0.0751, 0.4219, 0.2905], ["H", "2i", 0.0857, 0.6365, 0.09], ["H", "2i", 0.0952, 0.8332, 0.8136], ["H", "2i", 0.2362, 0.014, 0.4429], ["H", "2i", 0.3054, 0.874, 0.8314], ["H", "2i", 0.3459, 0.5974, 0.8633], ["H", "2i", 0.3672, 0.9577, 0.5841], ["H", "2i", 0.3796, 0.3392, 0.9603], ["H", "2i", 0.4007, 0.6978, 0.6129], ["H", "2i", 0.4522, 0.7697, 0.4159], ["H", "2i", 0.4797, 0.1524, 0.8352], ["Cd", "1a", 0, 0, 0], ["C", "2i", 0.0023, 0.1754, 0.6728], ["C", "2i", 0.008, 0.5618, 0.4378], ["C", "2i", 0.0153, 0.2886, 0.5538], ["C", "2i", 0.0488, 0.5346, 0.3068], ["C", "2i", 0.0571, 0.655, 0.1927], ["C", "2i", 0.391, 0.5228, 0.7957], ["C", "2i", 0.4241, 0.576, 0.6563], ["C", "2i", 0.467, 0.2705, 0.7797], ["C", "2i", 0.4817, 0.4728, 0.5751], ["C", "2i", 0.5023, 0.3173, 0.6396], ["O", "2i", 0.1353, 0.1524, 0.2739], ["O", "2i", 0.1952, 0.8351, 0.8831], ["O", "2i", 0.2628, 0.0907, 0.0595], ["O", "2i", 0.2739, 0.9309, 0.5276], ["O", "2i", 0.3111, 0.3168, 0.1141], ["O", "2i", 0.4957, 0.0658, 0.2494], ["S", "2i", 0.3008, 0.1564, 0.1746]], "relaxed_in": "r²SCAN+rVV10", "starting_structure": "a measured one from the Crystallography Open Database"}, "values": {"filled_shells": {"N 2p": {"electrons_per_atom": 3.5, "centre_eV": -5.12, "lower_mark_eV": -10.3, "upper_mark_eV": -1.0}, "H 1s": {"electrons_per_atom": 0.6, "centre_eV": -6.0, "lower_mark_eV": -9.6, "upper_mark_eV": -3.1}, "Cd 4d": {"electrons_per_atom": 10.0, "centre_eV": -5.84, "lower_mark_eV": -6.8, "upper_mark_eV": -4.1}, "C 2p": {"electrons_per_atom": 2.8, "centre_eV": -4.71, "lower_mark_eV": -9.4, "upper_mark_eV": -1.0}, "O 2p": {"electrons_per_atom": 5.0, "centre_eV": -2.76, "lower_mark_eV": -6.9, "upper_mark_eV": -0.2}, "S 3p": {"electrons_per_atom": 1.2, "centre_eV": -5.66, "lower_mark_eV": -6.9, "upper_mark_eV": -3.5}}, "shares_within_0.3_eV_of_the_valence_band_top_percent": {"O 2p": 91, "N 2p": 3, "C 2p": 3, "Cd 4d": 1, "the rest": 2}, "shares_within_0.3_eV_of_the_conduction_band_bottom_percent": {"C 2p": 72, "N 2p": 25, "O 2p": 1, "the rest": 3}, "shares_of_the_highest_filled_state_percent": {"O 2p": 74, "N 2p": 11, "C 2p": 6, "Cd 4d": 4, "H 1s": 1, "the rest": 4}, "shares_of_the_lowest_empty_state_percent": {"C 2p": 72, "N 2p": 25, "the rest": 3}}, "ground_state": {"method": "r²SCAN+rVV10", "program": "our DFT code", "energy_above_hull_meV_per_atom": 174, "magnetic_order": "none"}, "notes_on_the_results": {"notes": ["What a shell has below the lowest energy that is counted, as in the 2s bands of N, O and F, is left out, so its count can be short. That limit may run through a band here, so the marks and centres of N 2p may depend on it."]}, "run_times": {"this_property": ["Our DFT code, r²SCAN+rVV10 single point with density of states (65 atoms, 36 k-points, 378-point k-mesh for the density of states): 2.2 min on 16 vCPUs (AMD EPYC)."]}}